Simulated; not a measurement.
{"title": "Selective deposition: binding and first reactions of BuPO₃H₂ [butylphosphonic acid] on amorphous WO₃ with 4.1 OH per nm² (a model of tungsten's native oxide)", "notation": "A star marks what is bound to the surface.", "series": [{"series": "Selective deposition: BuPO₃H₂ [butylphosphonic acid] on each surface", "what_changes": "the surface"}, {"series": "Selective deposition: each inhibitor on amorphous WO₃ with 4.1 OH per nm² (a model of tungsten's native oxide)", "what_changes": "the inhibitor"}], "method": {"slab": "The slab is a free film of fixed area, which a learned potential quenched from the melt, gave three split water molecules on top, and annealed. r²SCAN+rVV10 then relaxed it, and found no lower form in three anneals of 2 ps from 700 K. Its lower part is held, and its back is bare. For this record DFT relaxed all but the 41 held atoms of the slab's 105 (W₂₄H₆O₇₅), in a periodic cell of 13.00 by 13.00 Å at 120° (1.46 nm²) that is 35 Å high.", "dft": "Plane-wave PAW DFT, with a cutoff of 540 eV (around which the plane waves fade out), the Γ point alone, Gaussian smearing of 0.01 eV and a dipole correction. Each gas is one molecule in a box, at the same cutoff. Structures were converged on r²SCAN+rVV10's own forces, to 0.03 eV/Å unless a doubt says otherwise, by our optimiser, in which a learned potential only chooses the next point. Each energy is then a single point with a search for lower electronic states, magnetic ones included. The values in HSE06-D3(BJ), optB88-vdW, rev-vdW-DF2 and ωB97M-V are such single points on r²SCAN+rVV10's structures, and not those methods' own minima or saddles.", "search_for_poses": "Poses of the whole molecule were proposed by the learned potential PET-MAD-S 1.6.0 and another learned potential, from 240 starts and by brief heating. DFT relaxed 7 of the lowest. The bound state is the lowest that stayed whole, of those and of the reactions' own starts, and a lower one may exist.", "search_for_reactions": "The sorts of reaction were chosen by rule, from the molecule's groups and the face's sites. Each was searched with the potential PET-MAD (PET-MAD-S 1.6, learned from r²SCAN without spin), with D3(BJ) added, from many docked starts at a few sites of each kind and from the lowest poses, by climbing from half-made bonds and by driving them. A second search with a learned potential proposed further paths. DFT followed the likeliest paths of the likeliest sorts, going by their tops and by how firmly their products are held. A product is its own path's, where one was joined, and a lower one may lie at another site. A saddle has a negative curvature in DFT, and was followed down on both sides. No barrier was searched for between the gas, the bound state and a path's own start. A lower path, or another reaction altogether, may exist.", "warnings": "The optimiser's points go through the program's interface for dynamics, which can warn of a trajectory's energy whenever the search jumps to an unrelated structure. A real change of electronic state at a given structure shows against its single point, and is then listed as a doubt.", "states": "All of these are r²SCAN+rVV10's, unless a key names another method. An atom's number is its place in the cell, and a bonded neighbour is any atom within about 1.3 times the sum of the covalent radii, which at a saddle can be a mere contact. Energies count from the surface before the step, with any arriving gas far away. An imaginary wavenumber is from DFT's curvature along a direction that the optimiser's model gave, so its size is a lower limit. A slab's gap and edges are those of the whole thin slab at its k-points, surface states and underside included, so they aren't the material's own. Where a molecule has no bound empty level, its LUMO is a state of its box. The dipole is the whole cell's, and is positive where its positive end is on top. Positions are those of the molecule and the atoms that hold it, with the vacuum along +z."}, "known_errors": ["This method's transition states missed our check against measurements: r²SCAN+rVV10 put 18 of 19, mostly of small molecules on silicon and metals, lower against the gas than experiments do, and was off by 0.38 eV on average (76% of their mean size, or 3.7 decades in a rate at 250 °C), and rev-vdW-DF2 by 0.30 eV (59%). A second check judged r²SCAN+rVV10's mean errors by pass marks that we fixed beforehand. Its measurements are mostly of small molecules, and its desorptions mostly of weakly bound ones, near 200 K. The 55 free-energy barriers to desorption from metals were 22% off, mostly too high, which passes, but is no better than guessing one value for all (rev-vdW-DF2 was 30% off, mostly too low, and misses). Without Au and Ag r²SCAN+rVV10's error is 32%, which would miss. The 31 on bare oxides and graphite were 18% off, which passes (rev-vdW-DF2 was 29% off, and misses). The 20 prefactors of desorption were 1.5 decades off, mostly too high, which only just passes, but is no better than guessing one value for all. The 16 free-energy barriers to a first reaction on metals were 26% off, mostly too low, which misses (rev-vdW-DF2 was 26% off, mostly too low, and misses). The 14 free-energy barriers to a layer's decomposition on metals were 51% off, mostly too high, which misses, and is no better than guessing one value for all (rev-vdW-DF2 was 50% off, and misses). The worst was four times too high, in a perfect layer that left its fragments no free site, and 3 more layers gave no value. The 10 chances that a precursor reacts at a collision were 4.2 decades off, too high in 8, which misses, and is no better than guessing one value for all (rev-vdW-DF2 was 4.0 decades off, too high in 8, and misses). About half of those references are our estimates from the dose that saturates a face, whereas the calculation is for its best site. The 12 chances that H₂ or CH₄ reacts at a collision with a metal were 1.6 decades off, too high in 12, which passes (rev-vdW-DF2 was 1.0 decades off, too high in 10, and passes). The 43 full layers' densities were 27% off, which misses. On metals the outcome was right for 42 of 43 molecules that react on heating, and 18 of 27 that leave whole, which misses. Another 5 of its slowest cases hadn't ended. No rate was checked for a precursor of Mo, Ru or Hf, on a native oxide, or for any precursor on a layer.", "In r²SCAN+rVV10, 39 bound states moved by 0.02 eV on average (1% of the binding), and by 0.2 eV at most. The tops of 34 fastest reactions moved by 0.11 eV (11% of the barrier): four were lower by 0.1 to 0.5 eV, and three were higher, the worst by 0.8 and 1.2 eV. Once a slower reaction's top fell by 0.5 eV, which made it the fastest. Both searches share their potentials and their rules for sites, so they can miss the same path.", "Outside the rates, energies are electronic ones, extrapolated to no smearing, with no zero-point, thermal or entropy terms and no spin–orbit coupling. They hold for this slab and coverage, and the slab's size wasn't varied for this case.", "The face is one ideal slab, without steps, defects or impurities other than any that its description names, and it carries one such molecule in each cell.", "These are calculated steps on ideal slabs, and no forecast of whether or where a film grows, even where the methods agree. A rule that we built on such steps called 22 of 50 published cases of selective deposition rightly (44%), where always saying “no selectivity” gets 25."], "doubts": ["This is one patch of 1.5 nm² of one glass, whose sites differ from each other and from other patches'. All of its W is W(VI), where a real native oxide has lower oxides and the metal beneath it, which can take or give electrons.", "Some of these results are doubtful; see the notes after them."], "binding": {"value": {"quantity": "adsorption energy, which is negative where it binds. With its sign turned it's the barrier to desorption, if none lies in the way of adsorption", "eV": {"r²SCAN+rVV10": -1.66, "HSE06-D3(BJ)": -1.62, "optB88-vdW": -1.75, "rev-vdW-DF2": -1.57, "ωB97M-V": -1.56}, "agreement": "The slab's 5 methods with dispersion agree on the sign, and span 0.19 eV, or 11% of r²SCAN+rVV10's value."}, "relaxed_poses_above_the_lowest_in_r²SCAN+rVV10_eV": "0.00 (it reacted), 0.05, 0.13, 0.17, 0.18, 0.23, 0.51. These are the relaxations' own energies, before any search for a lower magnetic state.", "held_by": "2 hydrogen bonds between its O and the face's H, 2 hydrogen bonds between its H and the face's O and 1 hydrogen bond between its P and the face's H", "shortest_distances_Å": {"its O to the face's H": 1.35, "its H to the face's O": 1.68, "its P to the face's H": 2.57}, "its_most_stretched_bond": "O–H, by 3%", "states": {"the surface alone": {"bonded_neighbours_Å": {"O56": "H102 0.98, W73 1.86", "H99": "O4 0.97"}, "bader_charges_e": {"O56": -1.12, "H99": 0.61}, "gap_eV": {"r²SCAN+rVV10": 2.83, "HSE06-D3(BJ)": 3.83}, "band_edges_from_the_vacuum_eV": {"r²SCAN+rVV10": {"highest_filled": -8.19, "lowest_empty": -5.36}, "HSE06-D3(BJ)": {"highest_filled": -8.97, "lowest_empty": -5.14}}, "dipole_e_Å": 0.36}, "the free molecule": {"bonded_neighbours_Å": {"P110": "O111 1.47, O112 1.60, O113 1.60, C109 1.79", "O111": "P110 1.47", "H123": "O112 0.96"}, "bader_charges_e": {"P110": 3.63, "O111": -1.54, "H123": 0.61}, "homo_lumo_gap_eV": {"r²SCAN+rVV10": 6.79, "HSE06-D3(BJ)": 7.35}}, "the bound molecule": {"bonded_neighbours_Å": {"O56": "H102 0.98, W73 1.93", "H99": "O4 1.06", "P110": "O111 1.51, O113 1.56, O112 1.56, C109 1.78", "O111": "P110 1.51", "H123": "O112 0.99"}, "bader_charges_e": {"O56": -1.19, "H99": 0.69, "P110": 3.67, "O111": -1.52, "H123": 0.67, "sum over the atoms from the gas": 0.07}, "gap_eV": {"r²SCAN+rVV10": 2.82, "HSE06-D3(BJ)": 3.82}, "dipole_e_Å": 0.92}}, "vibrations": {"method": "r²SCAN+rVV10, harmonic, with imaginary wavenumbers written as negative", "moving_atoms": "C4H14O5P", "zero_point_energy_less_the_reactants_eV": -0.0, "wavenumbers_per_cm": [3497, 3313, 3189, 3149, 3100, 3092, 3083, 3060, 3030, 3027, 3019, 3015, 2999, 1924, 1505, 1495, 1491, 1481, 1438, 1405, 1384, 1342, 1332, 1305, 1240, 1225, 1167, 1120, 1111, 1100, 1067, 1065, 1061, 1024, 1013, 1012, 980, 948, 920, 906, 902, 895, 888, 790, 781, 773, 728, 652, 592, 552, 516, 459, 443, 390, 334, 287, 278, 264, 256, 247, 231, 231, 173, 148, 124, 114, 83, 65, 55, 50, 15, 12]}, "positions_Å": "O4 12.50 7.35 14.78; O56 10.28 3.58 16.56; W73 10.21 3.70 14.64; H99 12.31 6.81 15.68; H102 10.64 2.78 17.00; C106 16.08 6.92 20.63; C107 14.70 6.28 20.68; C108 13.83 6.72 19.51; C109 12.45 6.06 19.52; P110 11.48 6.49 18.09; O111 12.28 6.15 16.85; O112 10.10 5.75 18.10; O113 11.18 8.01 18.28; H114 16.59 6.66 19.70; H115 16.01 8.01 20.67; H116 16.70 6.59 21.46; H117 14.20 6.54 21.63; H118 14.79 5.19 20.67; H119 13.70 7.81 19.53; H120 14.34 6.49 18.58; H121 12.55 4.97 19.51; H122 11.87 6.32 20.41; H123 10.09 4.93 17.54; H124 10.47 8.46 17.76"}, "notes_on_the_binding": ["HSE06-D3(BJ)'s values are less sure, since the program warned of the surface alone and the bound molecule (dispersion reference change)."], "reactions": [{"sort": "condensation of its O–H with the face's O–H group", "equation": "OH* + BuPO₃H₂ → O₂P(OH)Bu* + H₂O", "outcome": "DFT joined no sound path from the reactants to the product. Nor did it find a saddle near the proposed top.", "doubts": ["Some of these results are doubtful; see the notes after them."], "values": [{"quantity": "barrier, from the bound molecule to the constrained top", "eV": {"r²SCAN+rVV10": 1.06, "HSE06-D3(BJ)": 1.02, "optB88-vdW": 1.08, "rev-vdW-DF2": 1.14, "ωB97M-V": 1.05}, "agreement": "The slab's 5 methods with dispersion span 0.12 eV, or 11% of r²SCAN+rVV10's value."}, {"quantity": "energy of the constrained top, from the reactants apart", "eV": {"r²SCAN+rVV10": -0.6, "HSE06-D3(BJ)": -0.6, "optB88-vdW": -0.66, "rev-vdW-DF2": -0.44, "ωB97M-V": -0.51}, "agreement": "The slab's 5 methods with dispersion agree on the sign, and span 0.22 eV, or 37% of r²SCAN+rVV10's value."}, {"quantity": "reaction energy with the by-product in the gas, from the reactants apart", "eV": {"r²SCAN+rVV10": -1.16, "HSE06-D3(BJ)": -1.42, "optB88-vdW": -1.28, "rev-vdW-DF2": -1.09, "ωB97M-V": -1.17}, "agreement": "The slab's 5 methods with dispersion agree on the sign, and span 0.33 eV, or 28% of r²SCAN+rVV10's value."}], "notes": ["HSE06-D3(BJ)'s values are less sure, since the program warned of the surface before the step, the surface after the step and the constrained top (dispersion reference change)."], "states": [{"state": "the constrained top", "lengths_Å": {"H123–O100": 1.18, "W45–O111": 2.08, "O112–H123": 1.23, "W45–O100": 2.02}, "bonded_neighbours_Å": {"W45": "O52 1.70, O96 1.93, O100 2.02, O12 2.04, O35 2.06, O111 2.08, O31 2.24", "O100": "H101 0.98, H123 1.18, W45 2.02", "O111": "P110 1.54, W45 2.08", "O112": "H123 1.23, P110 1.52", "H123": "O100 1.18, O112 1.23"}, "bader_charges_e": {"W45": 3.11, "O100": -1.21, "O111": -1.45, "O112": -1.48, "H123": 0.66}, "gap_eV": {"r²SCAN+rVV10": 2.81, "HSE06-D3(BJ)": 3.85}, "dipole_e_Å": 0.59}, {"state": "the surface after the step", "is": "a minimum", "lengths_Å": {"W37–O111": 1.94}, "bonded_neighbours_Å": {"W37": "O31 1.74, O24 1.78, O91 1.87, O111 1.94, O38 2.07, O27 2.21", "O111": "P110 1.55, W37 1.94", "O112": "P110 1.51"}, "bader_charges_e": {"W37": 3.15, "O111": -1.44, "O112": -1.5}, "gap_eV": {"r²SCAN+rVV10": 2.83, "HSE06-D3(BJ)": 3.84}, "band_edges_from_the_vacuum_eV": {"r²SCAN+rVV10": {"highest_filled": -7.81, "lowest_empty": -4.98}, "HSE06-D3(BJ)": {"highest_filled": -8.6, "lowest_empty": -4.76}}, "dipole_e_Å": 0.67}], "positions_Å": {"the constrained top": "O12 4.44 4.52 16.21; O31 6.24 3.49 14.57; O35 4.77 5.81 14.25; W37 6.84 1.86 14.36; W45 6.19 5.44 15.69; O52 5.69 6.83 16.54; O96 7.20 5.94 14.12; O97 7.02 1.59 16.26; H98 7.27 0.72 16.60; O100 6.66 4.11 17.14; H101 6.51 3.16 17.01; C106 12.55 8.69 18.28; C107 12.11 7.64 19.29; C108 10.61 7.34 19.25; C109 10.18 6.74 17.91; P110 8.46 6.29 17.85; O111 8.07 5.96 16.40; O112 8.11 5.11 18.75; O113 7.70 7.61 18.29; H114 12.43 8.35 17.25; H115 11.96 9.61 18.39; H116 13.60 8.94 18.41; H117 12.35 7.98 20.30; H118 12.67 6.71 19.14; H119 10.35 6.64 20.05; H120 10.05 8.26 19.42; H121 10.34 7.45 17.09; H122 10.73 5.82 17.68; H123 7.39 4.45 18.01; H124 6.77 7.59 18.01", "the surface after the step": "O12 4.45 4.72 16.19; O31 6.13 3.46 14.46; O35 4.63 5.80 14.05; W37 6.82 1.87 14.33; W45 6.07 5.57 15.46; O52 5.93 7.13 16.11; O96 7.22 5.89 14.01; O100 7.19 4.81 16.66; H101 7.53 4.03 17.23; C106 2.40 1.92 18.32; C107 3.67 1.34 18.93; C108 4.90 1.76 18.15; C109 6.18 1.07 18.64; P110 7.61 1.54 17.68; O111 7.11 1.51 16.21; O112 8.17 2.90 18.01; O113 8.66 0.41 17.90; H114 2.42 3.01 18.33; H115 2.30 1.60 17.28; H116 1.50 1.60 18.85; H117 3.60 0.25 18.94; H118 3.76 1.65 19.98; H119 4.75 1.52 17.09; H120 5.02 2.85 18.20; H121 6.39 1.29 19.68; H122 6.08 -0.02 18.54; H124 9.61 0.65 17.79"}, "notes_on_the_results": {"doubts": ["Its top is no saddle, but a structure on the way that stands in for one, so it's rough."]}}, {"sort": "a reaction in which the face's O–H bond parts", "equation": "BuPO₃H₂ → PC₄H₁₁O₃(H)*, with what it took from the face in brackets", "reacting_bonds": {"where_the_path's_search_began": "as in a pose that reacted while it was relaxed", "bonds_to_form": ["O111–H99"], "bonds_to_break": ["O4–H99"]}, "outcome": "No barrier was found along this path. DFT followed it downhill to the reacted state. It starts 0.86 eV below the reactants apart, with the gas's nearest atom 2.0 Å from one of the surface's.", "values": [{"quantity": "reaction energy with all the products on the surface, from the reactants apart", "eV": {"r²SCAN+rVV10": -1.71, "HSE06-D3(BJ)": -1.71, "optB88-vdW": -1.79, "rev-vdW-DF2": -1.57, "ωB97M-V": -1.56}, "agreement": "The slab's 5 methods with dispersion agree on the sign, and span 0.23 eV, or 13% of r²SCAN+rVV10's value."}], "notes": ["HSE06-D3(BJ)'s values are less sure, since the program warned of the surface before the step and the path's end (dispersion reference change)."], "states": [{"state": "the path's end", "is": "a minimum", "energy_eV": -1.71, "lengths_Å": {"O111–H99": 1.05, "O4–H99": 1.4}, "bonded_neighbours_Å": {"O4": "W5 1.79", "H99": "O111 1.05", "O111": "H99 1.05, P110 1.53"}, "bader_charges_e": {"O4": -1.06, "H99": 0.67, "O111": -1.48, "sum over the atoms from the gas": 0.13}, "gap_eV": {"r²SCAN+rVV10": 2.77, "HSE06-D3(BJ)": 3.77}, "dipole_e_Å": 0.82}]}, {"sort": "scission of its O–H bond", "equation": "BuPO₃H₂ → O₂P(OH)Bu* + H*, by O–H scission", "reacting_bonds": {"where_the_path's_search_began": "with the molecule's H brought to an O atom bonded to one W, and its O to a W atom bonded to four O, across the bond between those", "bonds_to_form": ["H123–O74", "O111–W29"], "bonds_to_break": ["O112–H123"], "bonds_free_to_break_or_stay": ["O74–W29"]}, "outcome": "One saddle was found on the path.", "doubts": ["Some of these results are doubtful; see the notes after them."], "values": [{"quantity": "barrier, from the bound molecule to the highest saddle", "eV": {"r²SCAN+rVV10": 0.42, "HSE06-D3(BJ)": 0.4, "optB88-vdW": 0.48, "rev-vdW-DF2": 0.5, "ωB97M-V": 0.55}, "agreement": "The slab's 5 methods with dispersion span 0.15 eV, or 36% of r²SCAN+rVV10's value."}, {"quantity": "energy of the highest saddle, from the reactants apart", "eV": {"r²SCAN+rVV10": -1.24, "HSE06-D3(BJ)": -1.22, "optB88-vdW": -1.26, "rev-vdW-DF2": -1.07, "ωB97M-V": -1.01}, "agreement": "The slab's 5 methods with dispersion agree on the sign, and span 0.25 eV, or 20% of r²SCAN+rVV10's value."}, {"quantity": "reaction energy with all the products on the surface, from the reactants apart", "eV": {"r²SCAN+rVV10": -1.24, "HSE06-D3(BJ)": -1.23, "optB88-vdW": -1.27, "rev-vdW-DF2": -1.07, "ωB97M-V": -1.03}, "agreement": "The slab's 5 methods with dispersion agree on the sign, and span 0.24 eV, or 19% of r²SCAN+rVV10's value."}], "notes": ["HSE06-D3(BJ)'s values are less sure, since the program warned of the surface before the step, the path's start, the saddle and the path's end (dispersion reference change)."], "states": [{"state": "the saddle", "is": "a saddle", "energy_eV": -1.24, "lengths_Å": {"H123–O74": 1.08, "O111–W29": 2.02, "O112–H123": 1.38, "O74–W29": 1.82}, "angles_deg": {"O112–H123–O74": 165, "W29–O74–H123": 119, "O74–W29–O111": 83}, "imaginary_wavenumber_per_cm": 80, "bonded_neighbours_Å": {"W29": "O63 1.78, O74 1.82, O18 1.84, O26 1.85, O111 2.02", "O74": "H123 1.08, W29 1.82", "O111": "P110 1.55, W29 2.02", "O112": "P110 1.50", "H123": "O74 1.08"}, "bader_charges_e": {"W29": 3.11, "O74": -1.09, "O111": -1.45, "O112": -1.49, "H123": 0.66, "sum over the atoms from the gas": 0.08}, "gap_eV": {"r²SCAN+rVV10": 2.82, "HSE06-D3(BJ)": 3.8}, "dipole_e_Å": 0.84}, {"state": "the path's end", "is": "a minimum", "energy_eV": -1.24, "lengths_Å": {"H123–O74": 1.05, "O111–W29": 2.0, "O112–H123": 1.47, "O74–W29": 1.83}, "bonded_neighbours_Å": {"W29": "O63 1.77, O74 1.83, O18 1.83, O26 1.85, O111 2.00", "O74": "H123 1.05, W29 1.83", "O111": "P110 1.55, W29 2.00", "O112": "P110 1.49", "H123": "O74 1.05"}, "bader_charges_e": {"W29": 3.11, "O74": -1.11, "O111": -1.44, "O112": -1.5, "H123": 0.66, "sum over the atoms from the gas": 0.07}, "gap_eV": {"r²SCAN+rVV10": 2.79, "HSE06-D3(BJ)": 3.75}, "dipole_e_Å": 0.82}], "notes_on_the_results": {"doubts": ["Its product is only a shoulder just past the saddle, and no settled form of it was found.", "Another proposed path, which might be lower, came to nothing in DFT. The path has a hump, at which no saddle was found."]}}], "rates": {"about": "Rates are by transition-state theory, from each named method's energies on r²SCAN+rVV10's structures, with a value for each temperature. The spread is the range of the methods' logarithms. rev-vdW-DF2 and optB88-vdW are close kin, so their agreement shows little. Gases are ideal, with their translation, rigid rotation, symmetry number and spin. Calculated vibrations are r²SCAN+rVV10's harmonic ones, of the whole molecule and of the surface's light atoms that it engages. A small imaginary one counts as real, and any under 50 cm⁻¹ is raised to that. Estimated vibrations come from a rule of ours, which turns a gas's rigid motions into soft vibrations and is fitted to calculated ones, so their prefactors are only typical ones. On 919 calculated states, most of them outside that fit, it misses the free energy's thermal part by 12% on average (about 13-fold in a rate at 280 °C), and by far more with bulky ligands, so it's shifted to match a like calculated state where there is one. Every site is taken to cover 0.2 nm², to match the calculated one, to ignore its neighbours and to trap each molecule that strikes it while it's empty. Desorption follows from that by detailed balance. “At once” marks a constant over kT/h, about 10¹³ s⁻¹, where this theory fails and no spread is given. A reaction's rate is how fast an unreacted site is converted for good, if that were its only reaction. A product can fall back until its by-product leaves, or until a further step uses it up, which is assumed to take a second. Only the time that a site spends unreacted is counted, so a rate can exceed that step's. A reaction with no barrier, whose product lies below the bound molecule, is taken straight from the gas, with no wait as that molecule, so its rate is an upper limit. The rate includes the wait for a molecule, so it can't exceed the collisions, and methods that all reach that limit may still differ on the barrier. Tunnelling, other conformers and a weakly bound molecule's free gliding are left out, so the spread isn't the whole error. These are single steps on an ideal face, and not rates of growth.", "celsius": [150, 250, 350, 450], "gas_pressure_Pa": 10, "log10_collisions_with_a_site_per_second": [4.3, 4.3, 4.3, 4.2], "the_whole_molecule": {"vibrations": "calculated", "entropy_of_adsorption_J_per_mol_K_at_250_C_and_1_bar": -226, "desorption": {"log10_prefactor_per_second_at_250_C": 19.9, "arrhenius_activation_energy_eV_at_250_C": {"r²SCAN+rVV10": 1.65, "rev-vdW-DF2": 1.57, "optB88-vdW": 1.74, "HSE06-D3(BJ)": 1.61, "ωB97M-V": 1.56}, "log10_rate_constant_per_second": {"r²SCAN+rVV10": [0.2, 4.0, 6.5, 8.3], "rev-vdW-DF2": [1.2, 4.8, 7.2, 8.9], "optB88-vdW": [-0.9, 3.1, 5.8, 7.7], "HSE06-D3(BJ)": [0.6, 4.3, 6.8, 8.6], "ωB97M-V": [1.3, 4.9, 7.3, 9.0], "spread": [2.2, 1.8, 1.5, 1.3]}}, "log10_share_of_sites_taken_if_it_did_not_react": {"r²SCAN+rVV10": [0.0, -0.2, -2.2, -4.1], "rev-vdW-DF2": [0.0, -0.6, -2.9, -4.7], "optB88-vdW": [0.0, 0.0, -1.5, -3.5], "HSE06-D3(BJ)": [0.0, -0.3, -2.6, -4.4], "ωB97M-V": [0.0, -0.7, -3.0, -4.8], "spread": [0.0, 0.7, 1.5, 1.3]}}, "reactions": [{"equation": "OH* + BuPO₃H₂ → O₂P(OH)Bu* + H₂O", "note": "A constrained structure stands in for its transition state, so its rate is rough.", "vibrations": "calculated and estimated", "over_its_transition_state_from_the_bound_molecule": {"log10_prefactor_per_second_at_250_C": 12.0, "arrhenius_activation_energy_eV_at_250_C": {"r²SCAN+rVV10": 1.05, "rev-vdW-DF2": 1.13, "optB88-vdW": 1.08, "HSE06-D3(BJ)": 1.01, "ωB97M-V": 1.05}, "log10_rate_constant_per_second": {"r²SCAN+rVV10": [-0.5, 1.9, 3.5, 4.7], "rev-vdW-DF2": [-1.5, 1.1, 2.9, 4.1], "optB88-vdW": [-0.8, 1.6, 3.3, 4.5], "HSE06-D3(BJ)": [-0.1, 2.2, 3.8, 4.9], "ωB97M-V": [-0.5, 1.9, 3.5, 4.7], "spread": [1.4, 1.1, 0.9, 0.8]}}, "log10_chance_that_a_colliding_molecule_reacts_before_it_leaves": {"r²SCAN+rVV10": [-0.8, -2.1, -3.0, -3.6], "rev-vdW-DF2": [-2.6, -3.7, -4.3, -4.8], "optB88-vdW": [-0.3, -1.5, -2.5, -3.2], "HSE06-D3(BJ)": [-0.8, -2.1, -3.0, -3.7], "ωB97M-V": [-1.8, -3.0, -3.8, -4.3], "spread": [2.3, 2.2, 1.8, 1.6]}, "log10_rate_per_site_per_second_if_it_were_the_only_reaction": {"r²SCAN+rVV10": [-0.5, 1.7, 1.3, 0.6], "rev-vdW-DF2": [-1.5, 0.5, -0.1, -0.6], "optB88-vdW": [-0.8, 1.6, 1.7, 1.0], "HSE06-D3(BJ)": [-0.1, 1.9, 1.2, 0.6], "ωB97M-V": [-0.5, 1.2, 0.5, -0.1], "spread": [1.4, 1.4, 1.8, 1.6]}}, {"equation": "BuPO₃H₂ → PC₄H₁₁O₃(H)*, with what it took from the face in brackets", "note": "No barrier was found on the path to its product. By r²SCAN+rVV10 at 150 °C its product mostly falls back, so its rate rests on the assumed further step, and would be higher if that is quicker.", "vibrations": "calculated", "log10_rate_of_first_reaching_its_product_per_site_per_second": {"r²SCAN+rVV10": [4.3, 4.3, 4.3, 4.2], "rev-vdW-DF2": [4.3, 4.3, 4.3, 4.2], "optB88-vdW": [4.3, 4.3, 4.3, 4.2], "HSE06-D3(BJ)": [4.3, 4.3, 4.3, 4.2], "ωB97M-V": [4.3, 4.3, 4.3, 4.2], "spread": [0.0, 0.0, 0.0, 0.0]}, "log10_rate_per_site_per_second_if_it_were_the_only_reaction": {"r²SCAN+rVV10": [3.6, -0.2, -2.9, -4.8], "rev-vdW-DF2": [2.0, -1.6, -4.0, -5.8], "optB88-vdW": [4.2, 0.5, -2.2, -4.3], "HSE06-D3(BJ)": [3.6, -0.3, -2.9, -4.9], "ωB97M-V": [1.9, -1.7, -4.1, -5.9], "spread": [2.3, 2.2, 1.9, 1.6]}}, {"equation": "BuPO₃H₂ → O₂P(OH)Bu* + H*, by O–H scission", "note": "By r²SCAN+rVV10 at 150 °C its product mostly falls back, so its rate rests on the assumed further step, and would be higher if that is quicker.", "vibrations": "calculated and estimated", "over_its_transition_state_from_the_bound_molecule": {"log10_prefactor_per_second_at_250_C": 12.0, "log10_rate_constant_per_second": {"r²SCAN+rVV10": [7.0, 8.0, 8.6, 9.1], "rev-vdW-DF2": [6.1, 7.2, 8.0, 8.5], "optB88-vdW": [6.3, 7.4, 8.1, 8.7], "HSE06-D3(BJ)": [7.4, 8.2, 8.8, 9.3], "ωB97M-V": [5.5, 6.8, 7.6, 8.2], "spread": [1.9, 1.4, 1.2, 1.1]}}, "log10_rate_per_site_per_second_if_it_were_the_only_reaction": {"r²SCAN+rVV10": [-6.1, -5.3, -6.8, -8.1], "rev-vdW-DF2": [-7.1, -6.5, -8.1, -9.3], "optB88-vdW": [-6.8, -5.7, -6.5, -7.9], "HSE06-D3(BJ)": [-5.7, -5.1, -6.8, -8.2], "ωB97M-V": [-7.4, -6.9, -8.4, -9.6], "spread": [1.7, 1.8, 1.9, 1.7]}}]}, "notes_on_the_results": {"doubts": ["D3's coefficients for W switch near these structures, by a step of about 0.13 eV for each such atom, so HSE06-D3(BJ)'s values are less sure."]}, "run_times": ["placing of the adsorbate's starts, by geometry alone: 6 s on 4 vCPUs (Intel Xeon).", "relaxations with a learned potential, and not DFT, 2 runs (124 atoms): 2 to 56 s each on one shared H100.", "anneals by molecular dynamics, and relaxations with a learned potential, and not DFT, 4 runs (121 to 124 atoms): 43 to 76 s each on one shared H100.", "search for poses with the learned potential PET-MAD-S 1.6.0 and D3 (124 atoms): 1,693 s on 16 vCPUs (Intel Xeon).", "r²SCAN+rVV10 relaxation, with the learned potential PET-MAD choosing the steps, 13 runs (105 to 124 atoms): 45 to 3,593 s each on 16 vCPUs (AMD EPYC, Intel Xeon).", "r²SCAN+rVV10 single point, with a search for lower electronic states, 13 runs (105 to 124 atoms): 95 to 354 s each on 16 vCPUs (AMD EPYC, Intel Xeon).", "r²SCAN+rVV10 relaxation of a molecule in the DFT code, with the learned potential PET-MAD choosing the steps, 2 runs (3 to 19 atoms): 27 to 83 s each on 8 vCPUs (AMD EPYC, Intel Xeon).", "r²SCAN+rVV10 single point of a molecule in the DFT code, with a search for lower electronic states, 2 runs (3 to 19 atoms): 38 to 52 s each on 8 vCPUs (AMD EPYC, Intel Xeon).", "search for the step's paths with the learned potential PET-MAD and D3(BJ), 2 runs (124 atoms): 4,560 to 4,624 s each on 32 vCPUs (Intel Xeon).", "first guesses at the step's saddles with the learned potential PET-MAD and D3(BJ), 2 runs (124 atoms): 409 to 425 s each on 16 vCPUs (AMD EPYC).", "searches for saddles and their ends with a learned potential, and not DFT, 6 runs (124 atoms): 23 to 321 s each on one shared H100.", "turning groups about their bonds, with no energies, 2 runs: 3 s each on 4 vCPUs (Intel Xeon).", "checks of the proposed structures with the learned potential PET-MAD and D3(BJ), 2 runs (124 atoms): 515 to 2,652 s each on 8 vCPUs (AMD EPYC).", "r²SCAN+rVV10 search for saddles and their ends in the DFT code, with the learned potential PET-MAD choosing the steps, 3 runs (124 atoms): 207 to 13,363 s each on 32 vCPUs (AMD EPYC, Intel Xeon).", "rev-vdW-DF2 single point of a molecule in the DFT code, with a search for lower electronic states, 2 runs (3 to 19 atoms): 21 to 69 s each on 8 vCPUs (AMD EPYC, Intel Xeon).", "optB88-vdW single point of a molecule in the DFT code, with a search for lower electronic states, 2 runs (3 to 19 atoms): 20 to 32 s each on 8 vCPUs (AMD EPYC).", "HSE06-D3(BJ) single point of a molecule in the DFT code, with a search for lower electronic states (19 atoms): 14 s on one H200.", "ωB97M-V single point of a molecule in the DFT code, with a search for lower electronic states (19 atoms): 15 s on one H200.", "rev-vdW-DF2 single point, with a search for lower electronic states, 5 runs (105 to 124 atoms): 54 to 255 s each on 16 vCPUs (AMD EPYC, Intel Xeon).", "optB88-vdW single point, with a search for lower electronic states, 5 runs (105 to 124 atoms): 47 to 89 s each on 16 vCPUs (AMD EPYC, Intel Xeon).", "HSE06-D3(BJ) single point, with a search for lower electronic states (105 atoms): 20 s on one H200.", "ωB97M-V single point, with a search for lower electronic states (105 atoms): 62 s on one H200.", "rev-vdW-DF2 single points on 3 structures in the DFT code, with a search for lower electronic states (124 atoms): 274 s on 16 vCPUs (Intel Xeon).", "optB88-vdW single points on 3 structures in the DFT code, with a search for lower electronic states (124 atoms): 169 s on 16 vCPUs (AMD EPYC).", "HSE06-D3(BJ) single points on 3 structures in the DFT code, with a search for lower electronic states (124 atoms): 2,978 s on 16 vCPUs (Intel Xeon).", "a run of the DFT code that needed more memory, 3 runs (121 to 124 atoms): 2,073 to 5,311 s each on 16 vCPUs (AMD EPYC, Intel Xeon).", "ωB97M-V single points on 3 structures in the DFT code, with a search for lower electronic states (124 atoms): 4,330 s on 32 vCPUs (AMD EPYC).", "search for the lowest product with the learned potential PET-MAD and D3(BJ) (124 atoms): 514 s on 16 vCPUs (Intel Xeon).", "r²SCAN+rVV10 search near a path's top in the DFT code, with the learned potential PET-MAD choosing the steps (124 atoms): 1,070 s on 16 vCPUs (Intel Xeon).", "HSE06-D3(BJ) single point, with a search for lower electronic states, 4 runs (121 to 124 atoms): 384 to 901 s each on 16 vCPUs (AMD EPYC, Intel Xeon).", "ωB97M-V single point, with a search for lower electronic states, 2 runs (121 to 124 atoms): 917 to 2,403 s each on 32 vCPUs (AMD EPYC, Intel Xeon).", "HSE06-D3(BJ) single point of a molecule in the DFT code, with a search for lower electronic states (3 atoms): 66 s on 8 vCPUs (Intel Xeon).", "ωB97M-V single point of a molecule in the DFT code, with a search for lower electronic states (3 atoms): 164 s on 8 vCPUs (Intel Xeon).", "ωB97M-V single point, with a search for lower electronic states, 2 runs (124 atoms): 1,672 to 1,751 s each on 16 vCPUs (AMD EPYC).", "r²SCAN+rVV10 force constants by finite differences in the DFT code, 8 runs (105 to 124 atoms): 411 to 2,295 s each on 16 vCPUs (AMD EPYC, Intel Xeon).", "r²SCAN+rVV10 force constants by finite differences in the DFT code (19 atoms): 606 s on 8 vCPUs (AMD EPYC)."]}